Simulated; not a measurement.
{"formula": "RhF3", "space_group": "Cmc2_1", "property": "spin–orbit splittings at the band edges", "method": {"name": "r²SCAN with spin–orbit coupling", "program": "dft", "known_error": "In our tests on 11 semiconductors with no atom heavier than tellurium, r²SCAN's split-off energies were typically 5% under the measured ones (in Carrier and Wei, arXiv:cond-mat/0403409), while its gaps are usually too narrow, and its spin splittings have had only one test against measurement (Sakano et al., arXiv:1205.3005)."}, "notes": ["The bands, and so the gap, were made self-consistent with spin–orbit coupling, with no atom moved.", "Coordinates of k are in the reciprocal axes of the conventional cell."], "caution": "Some of these results are doubtful; see the notes after them.", "structure": {"cell": {"a": 7.596, "b": 10.523, "c": 5.308}, "sites": [["Rh", "8b", 0.245, 0.1247, 0], ["F", "4a", 0, 0.1569, 0.0909], ["F", "4a", 0, 0.4087, 0.4251], ["F", "8b", 0.2076, 0.0412, 0.6706], ["F", "8b", 0.2171, 0.2916, 0.8285]], "relaxed_in": "r²SCAN", "starting_structure": "a guess, made by putting other elements into another crystal's structure, and relaxing or resizing it with learned potentials"}, "values": {"r²SCAN_gap_without_the_coupling_eV": 0.96, "r²SCAN_gap_with_the_coupling_eV": 0.94, "valence_top_at": "near k = (0, 0.83, 0)", "conduction_bottom_at": "Γ", "valence_spin_splitting_meV": 15, "valence_spin_splitting_coefficient_α_eV_Å": 0.07, "conduction_spin_splitting_meV": 0, "conduction_spin_splitting_coefficient_α_eV_Å": "under 0.05"}, "ground_state": {"method": "r²SCAN", "program": "dft", "energy_above_hull_meV_per_atom": 91, "magnetic_order": "none"}, "notes_on_the_results": {"notes": ["r²SCAN's gap with the coupling, 0.94 eV, is well under HSE06's with spin–orbit coupling, 2.64, which can make the spin splittings many times too large.", "Without the coupling, neither edge is a threefold level that lies clear of the other bands, so no split-off energy is given.", "Spins at the valence edge: the band's two branches lie 15 meV apart. The edge lies 0.099 Å⁻¹ from the zone-boundary point k = (0, 1, 0), where time reversal makes them meet, and 4.5 meV higher than the band there. Near that point they part by 2αk, with a linear coefficient α of 0.07 eV Å along [0 1 0] and next to nothing across it. The spins keep mostly to one axis, along [1 0 0]. Their component along it makes up 100% of their squared length, with each direction of k weighted by its splitting squared. Rashba's pattern makes up 56% of the spins' squared length, with the same weights.", "Spins at the conduction edge: the band's two branches lie within 1 meV of each other. Near Γ they have no splitting that is linear in k, or one with a coefficient under 0.05 eV Å. The fit gives about 0.043, which is too small to be resolved here.", "The remaining notes are on the crystal's structure and ground state.", "The crystal lies 91 meV per atom above another structure of this formula, a measured one (COD 2310599) in space group R-3c.", "In our tests on compounds of Rh, Ir, Pd, Pt or Au with oxygen or a halogen, so narrow a gap in r²SCAN was typically 45 to 65% narrower than HSE06's, which may itself be too wide."]}, "run_times": {"this_property": ["r²SCAN+SOC single point with band energies (16 atoms, 72 k-points, with a search for the band edges over many further k-points): 36 s on 16 vCPUs (Intel Xeon)."]}}